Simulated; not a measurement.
{"formula": "SrAl2O4", "space_group": "Ama2", "property": "electronic permittivity and Born charges", "method": {"name": "HSE06 perturbation theory, with the ions held, on the structure from r²SCAN", "program": "dft", "known_error": "In our tests of HSE06 on 19 crystals without moments, the electronic permittivity was typically 2% from the measured one, and at worst 35% too low."}, "notes": ["The indices and the reflectance, at normal incidence, hold well below the gap and above the vibrations, and the polarisability is by Clausius and Mossotti's relation. A single permittivity is a mean over directions, and the single index and the reflectance follow from the mean electronic permittivity. The principal indices are listed lowest first, and the birefringence is their spread.", "Tensors have x along a and y in the plane of a and b, and a Born tensor is that of the atom at its site's listed position, with a row for each direction of the field. An element's sites are numbered in the structure's order.", "The structure's stability wasn't tested in HSE06.", "The remaining notes are on the crystal's structure and ground state.", "The gap in r²SCAN is typically 20 to 30% too narrow, by our tests."], "caution": "The crystal's structure or ground state is in some doubt; see the notes after the results.", "values": {"electronic_permittivity": 2.68, "refractive_index": 1.64, "principal_refractive_indices": [1.633, 1.635, 1.64], "birefringence": 0.007, "reflectance_below_the_gap": 0.058, "electronic_polarisability_Å3_per_formula_unit": 8.25, "electronic_permittivity_tensor": [[2.67, 0, 0], [0, 2.69, 0], [0, 0, 2.67]], "born_charges_e": [{"site": "Sr", "mean": 2.46, "tensor": [[2.65, 0, 0], [0, 2.49, 0], [0, 0.05, 2.25]]}, {"site": "Al", "mean": 2.49, "tensor": [[2.37, 0.02, -0.03], [-0.01, 2.48, 0.06], [0.02, -0.02, 2.6]]}, {"site": "O1", "mean": -1.86, "tensor": [[-1.65, -0.37, 0], [-0.34, -2.26, 0], [0, 0, -1.66]]}, {"site": "O2", "mean": -1.89, "tensor": [[-2.43, 0, 0], [0, -1.67, -0.2], [0, -0.16, -1.56]]}, {"site": "O3", "mean": -1.85, "tensor": [[-1.65, 0.32, 0.16], [0.29, -1.76, -0.11], [0.11, -0.08, -2.12]]}]}, "measured": ["Measured on Sr(AlO2)2 (P21): refractive index 1.663 (at 589 nm, greatest principal value).", "Measured on Sr(AlO2)2 (P21): refractive index 1.649 (at 589 nm, least principal value)."], "structure": {"cell": {"a": 8.49, "b": 8.859, "c": 5.127}, "sites": [["Sr", "4b", 0.25, 0.0043, 0], ["Al", "8c", 0.054, 0.1744, 0.4664], ["O", "4a", 0, 0, 0.3334], ["O", "4b", 0.25, 0.2033, 0.3744], ["O", "8c", 0.0449, 0.1774, 0.8085]], "relaxed_in": "r²SCAN", "starting_structure": "a calculated one from the Open Quantum Materials Database"}, "ground_state": {"method": "r²SCAN", "program": "dft", "energy_above_hull_meV_per_atom": 15, "magnetic_order": "none"}, "notes_on_the_results": {"notes": ["The remaining notes are on the crystal's structure and ground state.", "The crystal lies 15 meV per atom above another structure of this formula, a measured one (COD 2002284) in space group P2_1."]}, "run_times": {"this_property": ["HSE06 single point (14 atoms, 18 k-points): 9 s on 16 vCPUs (AMD EPYC).", "HSE06 DFPT permittivity and Born charges with their ground state (14 atoms, 18 k-points, further k-points of its own for the field's response): 33 s on 16 vCPUs (AMD EPYC).", "Together these used 11 vCPU-minutes."]}}